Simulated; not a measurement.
{"formula": "Al2SeS2", "space_group": "I4_1md", "property": "band gap under pressure", "method": {"name": "r²SCAN+rVV10, from cells of slightly less and more volume with the shape and atoms relaxed, at 0 K", "program": "dft", "known_error": "In our tests of r²SCAN on nine mostly stiff crystals without moments, the gap's dE/d ln V was on average 1.0 eV from the measured one and its dE/dP 7 meV per GPa, though a soft crystal's error per GPa can be many times that."}, "notes": ["The remaining notes are on the crystal's structure and ground state.", "The gap in r²SCAN+rVV10 is typically 20 to 30% too narrow, by our tests."], "values": {"gap_slope_with_pressure_meV_per_GPa": -33.3, "gap_slope_with_log_volume_eV": 1.11, "least_direct_gap_slope_with_log_volume_eV": 2.32, "hydrostatic_bulk_modulus_GPa": 33.3}, "structure": {"cell": {"a": 6.825, "c": 10.322}, "sites": [["Al", "8b", 0, 0.2252, 0], ["Se", "4a", 0, 0, 0.6149], ["S", "8b", 0, 0.253, 0.219]], "relaxed_in": "r²SCAN+rVV10", "starting_structure": "a calculated one, made by putting other elements into a structure from the Materials Project or the Crystallography Open Database and relaxing it with the learned potential PET-OMat"}, "ground_state": {"method": "r²SCAN+rVV10", "program": "dft", "energy_above_hull_meV_per_atom": 20, "band_gap_eV": 3.29, "magnetic_order": "none"}, "notes_on_the_results": {"notes": ["With 2% less and more volume (steps of 0.02 in ln V), and the shape and atoms relaxed, the pressure changes by +0.69 and −0.64 GPa, which is a bulk modulus of 33.3 GPa. Each 1% of volume changes a by 0.29% and c by 0.43%.", "The r²SCAN+rVV10 gap changes by −23 meV when squeezed and by +21 meV when stretched, so dE/d ln V is 1.11 eV and dE/dP is −33.3 meV per GPa.", "The least direct gap changes by −49 meV when squeezed and by +44 meV when stretched, so its dE/d ln V is 2.32 eV and its dE/dP is −69.8 meV per GPa."]}, "run_times": {"this_property": ["r²SCAN+rVV10 relaxation in a fixed cell, 5 runs (10 atoms, 200 k-points): from 8 s (1 step) to 23 s (5 steps) on 16 vCPUs (AMD EPYC), summing to 73 s.", "r²SCAN+rVV10 single point with band energies, 3 runs (10 atoms, 75 k-points, bands at 33 k-points): 12 to 14 s each on 4 vCPUs (AMD EPYC), summing to 38 s.", "Together these used 22 vCPU-minutes."]}}